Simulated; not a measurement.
{"formula": "Cu2CdSiTe4", "space_group": "I-42m", "property": "effective masses", "method": {"name": "r²SCAN+rVV10 without spin–orbit coupling or phonons, as the bare bands' conductivity masses, averaged over each edge's carriers at 300 K", "program": "The DFT code and BoltzTraP2 26.3.1", "known_error": "In our tests against HSE06 with spin–orbit coupling, r²SCAN's mean masses were 8% off for the electrons of 12 semiconductors and 13% off for the holes of nine, which were mostly too light."}, "notes": ["A carrier's mass is the harmonic mean over directions.", "The distance to the next band is the least at one k-point, among the states within 0.1 eV of the edge.", "Spin–orbit coupling on its heavy atoms can change the masses markedly.", "Coordinates of k are in the reciprocal axes of the conventional cell.", "The remaining notes are on the crystal's structure and ground state.", "r²SCAN+rVV10 puts Cu's and Ag's filled d levels too high, so such a compound's gap is typically 0.6 to 1.1 eV too narrow, and can close.", "With spin–orbit coupling a gap in r²SCAN+rVV10 is usually too narrow, so it needn't be nearer the real one than the gap without."], "values": {"electron_mass_mₑ": 0.22, "electron_masses_by_direction_mₑ": {"in the ab plane": 0.2, "along c": 0.28}, "electron_density_of_states_mass_mₑ": 0.39, "effective_density_of_conduction_states_at_300_K_per_cm3": 6.2e+18, "conduction_bottom_at": "zone-boundary point k = (0.5, 0.5, 0)", "distance_to_the_next_conduction_band_eV": 0.72, "hole_mass_mₑ": 0.48, "hole_masses_by_direction_mₑ": {"in the ab plane": 0.49, "along c": 0.46}, "hole_density_of_states_mass_mₑ": 1.1, "effective_density_of_valence_states_at_300_K_per_cm3": 3e+19, "valence_top_at": "Γ", "distance_to_the_next_valence_band_eV": 0.0}, "structure": {"cell": {"a": 6.117, "c": 11.784}, "sites": [["Cu", "4d", 0, 0.5, 0.25], ["Cd", "2a", 0, 0, 0], ["Si", "2b", 0, 0, 0.5], ["Te", "8i", 0.2299, 0.2299, 0.3651]], "relaxed_in": "r²SCAN+rVV10", "starting_structure": "a calculated one from the Materials Project"}, "ground_state": {"method": "r²SCAN+rVV10", "program": "dft", "energy_above_hull_meV_per_atom": 6, "magnetic_order": "none"}, "run_times": {"this_property": ["r²SCAN+rVV10 single point with band energies (8 atoms, 5×5×5 k-mesh, bands at 30 k-points): 30 s on 4 vCPUs (AMD EPYC).", "r²SCAN+rVV10 single point with band energies, 5 runs (8 atoms, 5×5×5 k-mesh): from 22 s to 42 s (both of those: bands at 320 k-points) on 16 vCPUs, summing to 2.6 min.", "BoltzTraP2, band interpolation and Boltzmann transport (8 atoms, 4 bands, 639 irreducible k-points): 15 s on 4 vCPUs (AMD EPYC).", "Together these used 44 vCPU-minutes."]}}